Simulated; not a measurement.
{"material": "amorphous Sn₅₂Zn₃₉Ga₉ oxide", "family": "amorphous oxide semiconductors", "design": {"base": "Sn", "second": "Ga", "second_percent": 9, "third": "Zn", "third_percent": 39, "fourth": null, "fourth_percent": 0}, "nominal_atomic_percent": {"Ga": 3.51, "O": 61.01, "Sn": 20.27, "Zn": 15.2}, "method": "One cell of this glass, which learned potentials quenched from the melt and DFT then relaxed. One cell's values scatter about the glass's. Springs kept the hot anions from pairing. So fast a quench leaves more disorder than a real glass has, and the composition may really crystallise or unmix. VASP then calculated the cells in r²SCAN+rVV10 at one k-point, without spin. A cell counts as relaxed if no force is over 0.15 eV/Å. A learned potential proposes how the ions follow a strain or a field, and directions in which it slides are pinned. That can leave one cell's modulus a fifth too high. The moduli are Voigt's averages, an upper bound. Neighbours are counted within 1.32 times the cation's usual distance to its three nearest anions, and their means are over the cations. The mean bond length averages each kind of bond's median. The formation energy is from the elements' crystals and molecules, whose runs had their own cutoff and k-meshes, with no correction. The electrons' responses are plain r²SCAN's. The spectrum is of independent electrons on a finer mesh, with the empty bands raised by HSE06's shift. Tauc's line is fitted where α is 30,000 to 200,000 per cm, and no gap is given where it ends well below the cells' lowest transitions. The index is at 633 nm, from ε∞ in a finite field, with that spectrum's dispersion.", "check_against_measurements": {"summary": "Against measurements on dense films and bulk glasses of oxides and oxynitrides, this method's mean error, and its root-mean-square error in a change, were: density 1% low and 5% (45 cases); Young's modulus 18% low and 21% (29 cases); index 1% high and 3% (34 cases); dielectric constant κ 3% low and 37% (76 cases); Tauc gap 13% low and 23% (31 cases, and 1 with no value). Over amorphous materials of all sorts, they were 1% high and 2% for 50 bond lengths, and 1% high and 13% for 53 coordination numbers. No formation energy or thermal conductivity was compared.", "properties": {"density": {"bar": "met", "least_change_taken_as_resolved": "12%"}, "Young's modulus": {"bar": "missed, with an error in a change of 21% (23% among films), against a bar of 11% and 64% for predicting no change", "least_change_taken_as_resolved": "26%"}, "refractive index": {"bar": "missed, with an error in a change of 4.1% among films, against a bar of 3.5% and 19% for predicting no change", "least_change_taken_as_resolved": "7%"}, "dielectric constant κ": {"bar": "missed, with an error in a change of 37% (45% among films), against a bar of 15% and 90% for predicting no change", "least_change_taken_as_resolved": "57%"}, "mean bond length": {"bar": "missed, with an error in a change of 2.7% among films, against a bar of 2% and 22% for predicting no change", "least_change_taken_as_resolved": "4%"}, "mean coordination number": {"bar": "missed, with an error in a change of 13% (15% among films), against a bar of 10% and 69% for predicting no change", "least_change_taken_as_resolved": "17%"}}}, "atoms_in_the_cell": {"Ga": 4, "O": 61, "Sn": 20, "Zn": 15}, "density_g_per_cm3": 6.227, "youngs_modulus_gpa": 102.186, "mean_coordination": 5.231, "mean_bond_length_angstrom": 2.038, "formation_energy_ev_per_atom": -1.723, "bulk_modulus_gpa": 113.382, "shear_modulus_gpa": 37.853, "failures": [], "structure_from_the_learned_potential": {"cubic_cell_side_angstrom": 10.736, "positions_angstrom": {"Ga": [[6.79, 0.761, 7.61], [6.858, 8.403, 3.476], [2.845, 5.098, 3.517], [0.223, 8.209, 5.696]], "O": [[2.799, 10.636, 8.346], [0.676, 1.286, 4.544], [1.938, 5.315, 10.068], [5.968, 4.333, 7.179], [1.481, 2.767, 8.358], [4.698, 4.862, 9.815], [10.662, 8.578, 2.025], [4.967, 8.362, 2.875], [2.437, 2.948, 0.268], [6.788, 7.554, 7.739], [10.665, 9.625, 8.417], [3.846, 10.548, 4.523], [2.992, 1.724, 6.037], [6.412, 6.892, 4.643], [1.488, 5.638, 2.326], [9.446, 4.658, 3.336], [0.298, 2.837, 2.107], [5.875, 7.199, 0.237], [1.985, 0.211, 2.475], [1.279, 7.542, 7.101], [10.073, 9.742, 5.134], [9.587, 0.334, 2.484], [8.132, 5.158, 5.7], [10.235, 5.487, 8.222], [6.389, 1.53, 5.995], [8.386, 7.178, 2.871], [3.203, 6.478, 4.765], [5.28, 10.431, 7.696], [4.373, 2.434, 8.692], [8.79, 2.089, 4.93], [6.412, 3.829, 4.228], [3.868, 8.578, 6.178], [8.324, 2.454, 1.124], [8.255, 3.138, 7.78], [0.974, 7.786, 10.195], [0.023, 3.821, 6.098], [10.221, 1.428, 7.75], [8.172, 10.378, 7.355], [10.222, 3.278, 10.295], [7.212, 9.588, 4.804], [8.867, 8.039, 9.919], [1.596, 8.866, 4.354], [5.8, 2.818, 0.488], [6.187, 9.706, 9.975], [3.846, 2.244, 2.725], [4.334, 4.874, 2.44], [6.779, 1.593, 9.258], [0.005, 6.671, 4.667], [7.041, 9.391, 1.823], [3.885, 7.385, 8.585], [10.043, 5.602, 0.902], [6.96, 4.862, 1.874], [1.994, 3.615, 4.295], [3.236, 8.504, 0.687], [9.482, 7.672, 6.858], [7.52, 4.942, 9.783], [6.489, 1.335, 2.62], [0.867, 0.443, 10.708], [4.619, 0.32, 0.615], [8.653, 0.12, 0.032], [2.925, 4.842, 7.322]], "Sn": [[10.513, 7.524, 8.681], [10.477, 3.082, 4.16], [10.387, 6.599, 2.716], [6.778, 0.959, 0.582], [5.592, 3.179, 2.479], [10.198, 3.456, 8.166], [3.044, 3.854, 9.211], [1.011, 4.307, 0.789], [5.186, 8.978, 0.872], [7.334, 3.291, 6.003], [8.504, 4.348, 0.638], [6.107, 3.573, 9.106], [0.984, 0.571, 8.682], [3.086, 6.771, 6.887], [2.661, 1.492, 4.052], [7.554, 5.495, 3.743], [0.32, 10.196, 3.426], [3.534, 8.494, 4.188], [10.049, 1.443, 0.896], [3.736, 10.663, 6.533]], "Zn": [[6.505, 6.108, 6.555], [3.022, 1.345, 1.141], [7.266, 6.951, 9.615], [9.924, 5.712, 6.23], [8.809, 8.99, 1.065], [5.363, 8.602, 8.535], [7.254, 0.678, 4.232], [2.015, 3.426, 6.368], [1.406, 9.235, 0.64], [9.546, 0.575, 6.153], [7.842, 8.668, 6.404], [4.468, 0.616, 9.412], [2.776, 7.098, 10.128], [8.808, 9.899, 9.092], [5.085, 5.62, 0.831]]}}, "structure_relaxed_by_dft": {"cubic_cell_side_angstrom": 10.712, "positions_angstrom": {"Ga": [[6.786, 0.764, 7.605], [6.848, 8.382, 3.473], [2.836, 5.091, 3.508], [0.223, 8.183, 5.693]], "O": [[2.785, 10.609, 8.29], [0.666, 1.269, 4.553], [1.919, 5.314, 10.033], [5.939, 4.327, 7.157], [1.478, 2.751, 8.341], [4.686, 4.858, 9.789], [10.625, 8.562, 2.034], [4.966, 8.335, 2.867], [2.442, 2.956, 0.271], [6.775, 7.54, 7.728], [10.648, 9.594, 8.375], [3.839, 10.522, 4.488], [3.017, 1.738, 6.007], [6.37, 6.864, 4.639], [1.486, 5.642, 2.31], [9.403, 4.64, 3.306], [0.303, 2.837, 2.11], [5.864, 7.201, 0.215], [1.956, 0.21, 2.462], [1.29, 7.517, 7.094], [10.022, 9.705, 5.123], [9.557, 0.362, 2.502], [8.113, 5.137, 5.678], [10.231, 5.464, 8.224], [6.35, 1.513, 5.979], [8.36, 7.163, 2.874], [3.19, 6.463, 4.76], [5.269, 10.408, 7.707], [4.362, 2.426, 8.656], [8.755, 2.082, 4.912], [6.38, 3.809, 4.206], [3.884, 8.566, 6.157], [8.302, 2.447, 1.134], [8.224, 3.137, 7.756], [0.982, 7.783, 10.191], [0.016, 3.803, 6.085], [10.181, 1.42, 7.738], [8.158, 10.345, 7.339], [10.2, 3.262, 10.276], [7.176, 9.572, 4.805], [8.86, 8.007, 9.908], [1.593, 8.852, 4.363], [5.79, 2.808, 0.475], [6.239, 9.724, 9.984], [3.823, 2.24, 2.714], [4.32, 4.863, 2.429], [6.79, 1.605, 9.246], [0.003, 6.643, 4.653], [7.04, 9.377, 1.824], [3.888, 7.385, 8.581], [10.011, 5.598, 0.892], [6.932, 4.867, 1.857], [1.966, 3.606, 4.273], [3.236, 8.475, 0.723], [9.457, 7.636, 6.854], [7.511, 4.928, 9.752], [6.46, 1.316, 2.594], [0.887, 0.451, 10.683], [4.581, 0.307, 0.6], [8.672, 0.121, 0.029], [2.923, 4.836, 7.305]], "Sn": [[10.509, 7.497, 8.672], [10.441, 3.075, 4.152], [10.36, 6.586, 2.705], [6.77, 0.929, 0.562], [5.568, 3.161, 2.455], [10.171, 3.44, 8.146], [3.035, 3.849, 9.184], [1.007, 4.306, 0.782], [5.184, 8.966, 0.879], [7.293, 3.279, 5.983], [8.481, 4.334, 0.64], [6.093, 3.565, 9.084], [0.977, 0.563, 8.659], [3.102, 6.765, 6.881], [2.64, 1.486, 4.036], [7.519, 5.477, 3.734], [0.302, 10.165, 3.427], [3.528, 8.469, 4.173], [10.034, 1.445, 0.899], [3.763, 10.654, 6.499]], "Zn": [[6.484, 6.099, 6.545], [2.993, 1.332, 1.122], [7.266, 6.921, 9.583], [9.894, 5.695, 6.232], [8.796, 8.951, 1.049], [5.372, 8.592, 8.542], [7.245, 0.677, 4.204], [2.017, 3.428, 6.347], [1.421, 9.238, 0.651], [9.515, 0.573, 6.135], [7.831, 8.646, 6.386], [4.422, 0.624, 9.386], [2.786, 7.078, 10.133], [8.784, 9.859, 9.074], [5.092, 5.614, 0.829]]}}, "run_times": ["melt and quench on the learned potential PET-MAD-S 1.6 (with VASP's single points, to correct its pressure), 6 runs (100 atoms): 2,016 to 4,281 s each on 16 vCPUs (AMD EPYC, Intel Xeon).", "r²SCAN+rVV10 relaxation in VASP, 6 runs (100 atoms): 556 to 2,138 s each on 16 vCPUs (AMD EPYC, Intel Xeon).", "r²SCAN response to a field in VASP, 4 runs (100 atoms): 1,637 to 3,871 s each on 16 vCPUs (AMD EPYC, Intel Xeon).", "r²SCAN+rVV10 force constants in VASP, 4 runs (100 atoms): 1,672 to 2,098 s each on 16 vCPUs (AMD EPYC, Intel Xeon).", "r²SCAN+rVV10 elastic constants in VASP, 6 runs (100 atoms): 2,303 to 4,582 s each on 16 vCPUs (AMD EPYC, Intel Xeon).", "HSE06 levels in VASP, 4 runs (100 atoms): 211 to 418 s each on 16 vCPUs (AMD EPYC, Intel Xeon).", "r²SCAN optical spectrum in VASP, 4 runs (100 atoms): 1,708 to 2,464 s each on 16 vCPUs (AMD EPYC)."]}